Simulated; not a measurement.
{"formula": "Y3CoCu", "space_group": "C2/m", "property": "magnetic ground state among collinear orders", "method": {"name": "r²SCAN", "program": "dft", "known_error": "On metals of V to Ni other than oxides and halides in our tests, it told rightly whether a magnet has a net moment or is an antiferromagnet in 82 of 96, made strong magnets' net moments 14% too large on average, and gave moments to 13 of 22 that have no magnetic order. Its competing phases and elements may have used any of our builds. Put on one zero, their energies agreed within 0.13 meV per atom in nine of ten, but about one magnetic run in fifty ended in another state."}, "notes": ["The moments are spins alone, and a site's is that within a sphere whose radius is about 0.4 of its atom's shortest bond.", "A label such as Y1 counts that element's sites, in the structure's order.", "r²SCAN puts the magnetic metals Cr, Fe and Co too low in energy beside many of their compounds, so one that has been made can seem unstable, most of all where that element is among its competing phases.", "Plain r²SCAN's moments in the antiferromagnetic metals that we tested were about right where the measured ones are large, but 1 to 2 μB too high where those are about 2 μB or less. Plain r²SCAN also gives moments, small or large, to many metals that have no magnetic order."], "caution": "Some of these results are doubtful; see the notes after them.", "structure": {"cell": {"a": 10.538, "b": 6.329, "c": 7.663, "beta": 111.27}, "sites": [["Y", "4i", 0.0048, 0, 0.2376], ["Y", "4i", 0.3084, 0, 0.6606], ["Y", "4i", 0.309, 0, 0.1504], ["Co", "4g", 0, 0.3272, 0], ["Cu", "4h", 0, 0.3081, 0.5]], "relaxed_in": "r²SCAN", "starting_structure": "a calculated one from the Alexandria database"}, "values": {"magnetic_order": "antiferromagnetic", "kind_of_order_is_decided_in_this_method": true, "net_moment_μB_per_formula_unit": 0.0, "site_moments_μB": {"Y1": [0.12, -0.12], "Y2": [0.18, -0.18], "Co": [1.05, -1.05]}, "list_of_orders": [{"order": "the ground state's order (spins opposed in none of the Co–Co pairs at 2.21 Å, none at 4.10 Å, all at 5.30 Å and none at 7.62 Å)", "energy_meV_per_magnetic_atom": -11.6}, {"order": "parallel spins on Co", "energy_meV_per_magnetic_atom": 0}, {"order": "spins opposed in none of the Co–Co pairs at 2.21 Å, none at 4.10 Å, none at 5.30 Å and all at 7.62 Å", "energy_meV_per_magnetic_atom": 1.2}, {"order": "spins opposed in none of the Co–Co pairs at 2.21 Å, none at 4.10 Å, all at 5.30 Å and all at 7.62 Å", "energy_meV_per_magnetic_atom": 4.2}, {"order": "spins opposed in all of the Co–Co pairs at 2.21 Å, all at 4.10 Å, all at 5.30 Å and all at 7.62 Å (0.6 μB on Co)", "energy_meV_per_magnetic_atom": 33}]}, "ground_state": {"method": "r²SCAN", "program": "dft", "energy_above_hull_meV_per_atom": 84}, "notes_on_the_results": {"notes": ["By their coarse meshes of k-points, the list's energies can be several meV off.", "Spins are parallel out to 4.14 Å, and opposed in all of the Co–Co pairs at 5.36 Å and in all at 6.15 Å.", "This is the lowest state found from 12 collinear starts. The list's distances and energies, per Co, are from rougher runs with fewer k-points, on the structure relaxed from parallel spins. With the two compared states relaxed and with the full k-points, this state lies 18.0 meV per Co below the state whose large Co spins are parallel. The list leaves out further states, from +4.8 up."]}}